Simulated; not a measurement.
{"formula": "KSn2I6", "space_group": "C2/m", "property": "Mössbauer parameters", "of": {"nucleus": "119Sn"}, "method": {"name": "r²SCAN+rVV10", "program": "dft", "known_error": "In our tests its isomer shifts missed 27 measured ones by 0.12 mm/s on average, and its splittings were typically a quarter off, and too large for tin(II)."}, "notes": ["The parameters are for atoms at rest. Velocities are for the γ ray of 23.87 keV. The splitting has the sign of eQVzz, for the excited level's tabulated quadrupole moment Q of −132 mb (Stone, IAEA, INDC(NDS)-0833, 2021).", "The isomer shift is against CaSnO₃ or SnO₂, from the density at the nucleus by a straight line that is fitted to the measured shifts of 27 sites. How well it ranks similar crystals hasn't been tested.", "Spin–orbit coupling is left out, which can move the gradients at and beside Sn and I. In our tests it moved some heavy elements' by next to nothing, and Bi's in Bi₂Se₃ by over half."], "caution": "The crystal's structure or ground state is in some doubt; see the notes after the results.", "values": {"sites": {"Sn": {"isomer_shift_mm_per_s": 3.08, "quadrupole_splitting_mm_per_s": 0.36, "Vzz_1e21_V_per_m2": -4.22, "asymmetry": 0.37, "Vzz_axis": "at 46° to its shortest bond (to I)"}}}, "structure": {"cell": {"a": 14.537, "b": 5.8, "c": 11.051, "beta": 120.59}, "sites": [["K", "2a", 0, 0, 0], ["Sn", "4i", 0.1922, 0, 0.6713], ["I", "4i", 0.0045, 0, 0.6886], ["I", "4i", 0.2937, 0, 0.379], ["I", "4i", 0.3423, 0, 0.9656]], "relaxed_in": "r²SCAN+rVV10", "starting_structure": "a calculated one from the Alexandria database"}, "ground_state": {"method": "r²SCAN+rVV10", "program": "dft", "energy_above_hull_meV_per_atom": 64, "magnetic_order": "none"}, "notes_on_the_results": {"notes": ["By Löwdin's projections, Sn's valence shell holds 1.74 s and 1.89 p electrons, of which the p orbital along the axis of Vzz holds 0.66 electrons, and the two across it 0.61 each on average. These counts move charge from anions to cations, so they compare only between sites with like neighbours, and to about 0.03 electron. In our tests an imbalance of under 0.2 electron followed the gradient poorly. In a few test crystals an s electron was worth about +3.6 mm/s of shift, and a p electron −0.4.", "The remaining notes are on the crystal's structure and ground state.", "In our runs, under 1% of the halogen-rich crystals that began from a measured structure were metals without moments. So the real crystal may distort, split its valences or take moments, and have a gap, though HSE06 seldom opened one in such a metal's own structure."]}, "run_times": {"this_property": ["r²SCAN+rVV10 single point with electric field gradients, 2 runs (9 atoms): 22 s (525 k-points) and 95 s (1,080 k-points) on 16 vCPUs.", "r²SCAN+rVV10 single point (9 atoms, 240 k-points): 40 s on 16 vCPUs (Intel Xeon).", "Together these used 42 vCPU-minutes."]}}